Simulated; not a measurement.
{"formula": "CsGdAuTe3", "space_group": "Cmcm", "property": "Bader charges", "method": {"name": "r²SCAN+rVV10, with Bader's analysis of the density", "program": "our DFT code", "known_error": "In our tests on over 100 crystals, our DFT code's and VASP's mean charges of an element differed by 0.01 e in the median, and by about 0.3 e at most, in perchlorates, where our DFT code's match a calculation with all the electrons."}, "notes": ["Sites are numbered by element in the order of the structure's list, and are given only where an element's atoms differ by 0.05 e or more.", "A Bader charge is not an oxidation state: in a salt it's usually smaller, and in an alloy it also counts how the atoms share the space.", "Our own script averages the atoms' charges, and gives any maximum of the density on a bond between two like atoms of a non-metal or metalloid to those atoms.", "The values leave out spin–orbit coupling."], "caution": "Some of these results are doubtful; see the notes after them.", "structure": {"cell": {"a": 4.248, "b": 17.425, "c": 11.366}, "sites": [["Cs", "4c", 0, 0.2498, 0.25], ["Gd", "4a", 0, 0, 0], ["Au", "4c", 0, 0.5353, 0.25], ["Te", "4c", 0, 0.9324, 0.25], ["Te", "8f", 0, 0.3753, 0.5515]], "relaxed_in": "r²SCAN+rVV10", "starting_structure": "a calculated one from the Open Quantum Materials Database"}, "values": {"mean_charges_e": null}, "ground_state": {"method": "r²SCAN+rVV10", "program": "our DFT code", "energy_above_hull_meV_per_atom": 48, "magnetic_order": "antiferromagnetic", "kind_of_order_is_decided_in_this_method": false}, "notes_on_the_results": {"notes": ["A run for this analysis departs from the ground state's: a moment differs by 14.05 μB. So one of the two isn't converged, or they are in different states. For that reason its figures, which follow, don't count as the crystal's values.", "Bader charges, in e, as each element's mean: Cs +0.77, Gd +1.72, Au −0.39 and Te −0.70.", "Where an element's atoms differ, their charges by site are: Te1 −0.52 and Te2 −0.79.", "The atoms' regions have mean volumes, in Å³, of: Cs 38.1, Gd 18.1, Au 26.4 and Te 42.6.", "The remaining notes are on the crystal's structure and ground state.", "The magnetic order is undecided, since the lowest states are too close to rank with confidence.", "r²SCAN+rVV10 can choose the wrong magnetic order in a metal."]}, "run_times": {"this_property": ["Our DFT code, r²SCAN+rVV10 single point with Bader charges (24 atoms, 120 k-points, spin-polarised): 13 min on 16 vCPUs (Intel Xeon)."]}}